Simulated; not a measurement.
{"formula": "WC", "space_group": "P-6m2", "property": "relaxed structure and ground state", "method": {"name": "r²SCAN+rVV10", "program": "dft", "spin_orbit_shift_from": {"band gap": "r²SCAN+rVV10+SOC", "formation energy": "r²SCAN+rVV10+SOC"}, "in_general": "The crystal is relaxed with density functional theory in a plane-wave PAW code, using r²SCAN+rVV10, with spin. That is r²SCAN, a meta-GGA functional, with the nonlocal rVV10 term for dispersion forces. DFT starts from a learned potential's guess (PET-MAD or PET-OMat) where that lies near the starting structure, and from the starting structure too where the guess goes far. A few collinear magnetic orders are tried wherever a moment survives, and the relaxation keeps the starting symmetry unless such an order lowers it. All this is at 0 K, for perfectly ordered crystals, without zero-point energy, spin–orbit coupling or a Hubbard U."}, "values": {"volume_Å3_per_atom": 10.36, "density_g_per_cm3": 15.69, "formation_energy_eV_per_atom": -0.207, "cohesive_energy_eV_per_atom": 8.26, "band_gap_eV": 0.0, "formation_energy_with_spin_orbit_eV_per_atom": -0.184, "band_gap_with_spin_orbit_eV": 0.0, "magnetic_order": "none"}, "structure": {"cell": {"a": 2.907, "c": 2.833}, "sites": [["W", "1a", 0, 0, 0], ["C", "1d", "1/3", "2/3", 0.5]], "relaxed_in": "r²SCAN+rVV10", "starting_structure": "a measured one from the Crystallography Open Database", "before_relaxation": {"space_group": "P-6m2", "cell": {"a": 2.906, "c": 2.838}, "sites": [["W", "1a", 0, 0, 0], ["C", "1d", "1/3", "2/3", 0.5]]}}, "measured": ["Measured at 300 K: a = 2.906 Å and c = 2.838 Å (Litasov et al., Journal of Applied Physics, 2010; COD 1501516). The relaxed volume is 0.1% smaller."], "notes_on_the_results": {"notes": ["Relaxed WC: space group P-6m2, 2 atoms in the primitive cell, 10.36 Å³ per atom, 15.69 g/cm³", "Neighbours: W has 6 C at 2.20 Å and 8 W (2 at 2.83 and 6 at 2.91 Å) [WC₆ trigonal prism]. C has 6 W at 2.20 Å.", "Formation energy: −0.207 eV per atom, from bcc W (space group Im-3m) and graphite (space group P6_3/mmc).", "Cohesive energy: 8.26 eV per atom, from free atoms. The elements' own are W 8.40, C 7.71. The calculated values leave out spin–orbit coupling.", "Magnetism: no moments. No lower state came from starting with parallel spins.", "Band gap (r²SCAN+rVV10): none, so it is a metal. Its electrons could fill whole bands, but these overlap the next by at least 1.35 eV. The density of states at the Fermi level, averaged over about 0.1 eV, is 0.14 per eV per atom.", "In r²SCAN+rVV10 it is a metal with spin–orbit coupling and without it. The coupling lowers the density of states at the Fermi level by 0.01 per eV per atom, to 0.13.", "In r²SCAN+rVV10 the coupling raises the formation energy by 0.023 eV per atom, to −0.184."]}, "run_times": {"this_calculation": ["r²SCAN+rVV10 single point, 4 runs (2 atoms): from 6 s (15×15×15 k-mesh, light settings) to 27 s (15×15×15 k-mesh, spin-polarised, light settings) on 4 vCPUs (Intel Xeon), summing to 55 s.", "r²SCAN+rVV10 relaxation, 2 runs (2 atoms): 24 s (5,202 k-points, 6 steps) and 81 s (23×23×23 k-mesh, 4 steps) on 4 vCPUs (Intel Xeon).", "r²SCAN+rVV10 single point with band energies (2 atoms, 14×14×14 k-mesh, bands at 696 k-points): 14 s on 4 vCPUs (Intel Xeon).", "r²SCAN+rVV10 single point with density of states (2 atoms, 20×20×20 k-mesh): 9 s on 4 vCPUs (Intel Xeon).", "r²SCAN+rVV10+SOC single point with density of states (2 atoms, 20×20×20 k-mesh): 20 s on 16 vCPUs (Intel Xeon).", "Together these used 18 vCPU-minutes."]}}